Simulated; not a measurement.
{"formula": "Ce5AcN6", "space_group": "C2/m", "property": "orbital make-up of the electronic states", "method": {"name": "r²SCAN, with Löwdin's projections of the states", "program": "our DFT code", "known_error": "In our tests on 61 crystals, our DFT code and VASP agreed within 0.05 eV on a centre and 1 point on a share nine times in ten, but another choice of orbitals often changes a share by 10 to 60% of itself, and typically moves a centre by 0.1 eV, or by 0.3 for an early metal's d and 0.7 for a metal's p."}, "notes": ["Our DFT code projects the states on free atoms' orbitals, made orthogonal by Löwdin's method, and our own script averages over energy, so counts and shares are approximate.", "A shell's centre is the mean energy of the middle 80% of its filled states, over all its element's atoms, and its marks are the means around their 10% and 90% points. Its count includes its share of the bonds, so a formally empty shell has one too.", "What a shell has below the lowest energy that is counted, as in the 2s bands of N, O and F, is left out, so its count can be short.", "Energies are from the Fermi level, and states are counted down to −12 eV. A shell may have gaps between its marks, so its centre is a mean and needn't be a level. Weight in a distant band can pull a mark far out, and the centre too.", "Densities of states are of both spins, and are converged to about 5%, except beside narrow peaks and in dips. Those at the Fermi level are averaged over about 0.1 eV, so beside a steep edge they take in its tail.", "The rest of the states lies in shells that aren't named, such as most elements' outer s, or in no orbital, as between the atoms. Most metals' empty p shells aren't projected on, so their neighbours' counts and shares take in part of that weight.", "The d shells of Ce and Ac are wide enough to take in part of the neighbours' states, so their weight in the filled states and at the Fermi level can be too high.", "The f shell of Ac is empty in the free atom, so its count is mixed in from other states, and its weight in the filled states and at the Fermi level depends much on the projection.", "These states are calculated without spin–orbit coupling, which would split Ce 4f.", "The remaining notes are on the crystal's structure and ground state.", "r²SCAN leaves the 4f electron of trivalent Ce at the Fermi level, which can make an insulator a metal. A partly filled 4f shell has several states in r²SCAN, and a calculation can end in one that is up to 0.1 eV per atom above the lowest.", "r²SCAN can give a metal moments that are too large, or that the real one lacks, and can choose the wrong order."], "caution": "The crystal's structure or ground state is in some doubt; see the notes after the results.", "structure": {"cell": {"a": 6.317, "b": 10.933, "c": 6.308, "beta": 109.48}, "sites": [["Ce", "2a", 0, 0, 0], ["Ce", "4g", 0, 0.3316, 0], ["Ce", "4h", 0, 0.1663, 0.5], ["Ac", "2d", 0, 0.5, 0.5], ["N", "4i", 0.2321, 0, 0.757], ["N", "8j", 0.2369, 0.1758, 0.2392]], "relaxed_in": "r²SCAN", "starting_structure": "a calculated one from the Alexandria database"}, "values": {"filled_shells": {"Ce 5d": {"electrons_per_atom": 1.6, "centre_eV": -2.75, "lower_mark_eV": -3.9, "upper_mark_eV": -0.7}, "Ce 4f": {"electrons_per_atom": 1.0, "centre_eV": -0.92, "lower_mark_eV": -2.9, "upper_mark_eV": -0.1}, "Ac 6d": {"electrons_per_atom": 1.4, "centre_eV": -2.44, "lower_mark_eV": -3.9, "upper_mark_eV": -0.4}, "Ac 5f": {"electrons_per_atom": 0.3, "centre_eV": -2.68, "lower_mark_eV": -3.7, "upper_mark_eV": -1.0}, "N 2p": {"electrons_per_atom": 3.9, "centre_eV": -2.76, "lower_mark_eV": -3.8, "upper_mark_eV": -1.8}}, "states_at_the_fermi_level_per_eV_per_atom": 0.9, "mean_states_per_eV_per_atom_in_ranges_from_the_fermi_level": {"−1.5 to 0 eV": 0.32, "−0.3 to 0 eV": 0.75, "0 to 0.3 eV": 0.68, "0 to 1.5 eV": 2.95}, "shares_at_the_fermi_level_percent": {"Ce 4f": 81, "Ce 5d": 13, "Ac 6d": 3, "N 2p": 2, "Ac 5f": 1, "the rest": 1}, "states_at_the_fermi_level_per_eV_per_atom_of_its_element": {"Ce 5d": 0.27, "Ce 4f": 1.75, "Ac 6d": 0.34, "Ac 5f": 0.067, "N 2p": 0.029}}, "ground_state": {"method": "r²SCAN", "program": "our DFT code", "energy_above_hull_meV_per_atom": 23, "magnetic_order": "ferromagnetic", "kind_of_order_is_decided_in_this_method": false}, "notes_on_the_results": {"notes": ["Within 1.5 eV of the Fermi level the density of states, per eV and atom and averaged over about 0.1 eV, is highest (5.47) at +1.30 eV. Within 1.5 eV of the Fermi level it is lowest (0.039) at −1.10 eV.", "The remaining notes are on the crystal's structure and ground state.", "The magnetic order is undecided, since the lowest states are too close to rank with confidence."]}, "run_times": {"this_property": ["Our DFT code, r²SCAN single point with density of states (12 atoms, 294 k-points, 1,859-point k-mesh for the density of states, spin-polarised): 3.6 min on 16 vCPUs (Intel Xeon)."]}}